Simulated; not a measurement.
{"formula": "CdV2O4", "space_group": "I4_1/a", "property": "band gap", "method": {"name": "HSE06, without phonons or spin–orbit coupling", "program": "dft", "known_error": "In our tests on seven magnetic oxides of Ti or V, HSE06's gap was 0.9 to 2.2 eV wider than the measured one."}, "notes": ["Whether the gap is direct is judged in the zone of the magnetic cell, which is twice as large as the crystal's primitive cell and folds its bands.", "Excitations within a partly filled d shell can absorb light far below this gap.", "The remaining notes are on the crystal's structure and ground state.", "r²SCAN+U can choose the wrong magnetic order, or give one to a crystal that really has none.", "With a U, an order of the d orbitals can distort a crystal far more than it really does."], "values": {"band_gap_eV": 2.79, "gap_type": "indirect", "least_direct_gap_eV": 2.94, "sizes_of_the_largest_moments_within_atomic_spheres_μB": {"V": 1.55}}, "measured": ["Measured on CdV2O4 (I41/amd): ordered moment 1.19 μB (powder, for V)."], "structure": {"origin_choice": 2, "cell": {"a": 6.232, "c": 8.508}, "sites": [["Cd", "4a", 0, 0.25, 0.125], ["V", "8d", 0, 0, 0.5], ["O", "16f", 0.0096, 0.0369, 0.735]], "relaxed_in": "r²SCAN+U (U = 1 eV on V)", "starting_structure": "a measured one from the Crystallography Open Database"}, "ground_state": {"method": "r²SCAN+U", "program": "dft", "energy_above_hull_meV_per_atom": 0, "band_gap_eV": 1.41, "magnetic_order": "antiferromagnetic", "kind_of_order_is_decided_in_this_method": false}, "notes_on_the_results": {"notes": ["The remaining notes are on the crystal's structure and ground state.", "The crystal's relaxation began in space group Fd-3m with 14 atoms in the primitive cell, and didn't keep that symmetry."]}, "run_times": {"this_property": ["HSE06 single point with band energies (28 atoms, 30 k-points, bands at 6 k-points, spin-polarised): 2.9 min on 16 vCPUs (AMD EPYC)."]}}